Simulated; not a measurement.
{"formula": "BaCa2LaIn4", "space_group": "R-3m", "property": "plasma frequency and Fermi velocity", "method": {"name": "r²SCAN", "program": "The DFT code and BoltzTraP2 26.3.1", "known_error": "In our tests on 28 metals, its plasma frequencies missed the measured ones by 13% in the median and were mostly too high, most of all in the magnets Fe and FeSn, at 1.7 and 2.6 times the measured."}, "notes": ["BoltzTraP2 interpolated the bands from 1794 irreducible k-points. The sums over the Fermi surface are at 300 K, without spin–orbit coupling. The plasma frequency is Drude's, unscreened. All electrons are taken to have one mean free path λ, which isn't calculated. Correlations that make electrons heavier are left out."], "values": {"plasma_frequency_eV": 3.93, "rms_fermi_velocity_1e5_m_per_s": 5.72, "resistivity_times_mean_free_path_1e-16_ohm_m2": 19.5, "lowest_plasma_frequency_eV": 3.93, "highest_plasma_frequency_eV": 3.95, "resistivity_times_mean_free_path_along_best_axis_1e-16_ohm_m2": 19.3, "resistivity_times_mean_free_path_along_worst_axis_1e-16_ohm_m2": 20.1}, "structure": {"cell": {"a": 5.609, "c": 27.865}, "sites": [["Ba", "3a", 0, 0, 0], ["Ca", "6c", 0, 0, 0.2495], ["La", "3b", 0, 0, 0.5], ["In", "6c", 0, 0, 0.1262], ["In", "6c", 0, 0, 0.3813]], "relaxed_in": "r²SCAN", "starting_structure": "a calculated one from the Alexandria database"}, "ground_state": {"method": "r²SCAN", "program": "dft", "energy_above_hull_meV_per_atom": 38, "magnetic_order": "none"}, "notes_on_the_results": {"notes": ["The plasma frequency is 3.93 eV in the ab plane and 3.95 along c, with a root mean square of 3.93. On their own k-mesh, these sums have 0.57 states per eV and atom at the Fermi level.", "The resistivity times λ is 19.3 × 10⁻¹⁶ Ω m² in the ab plane and 20.1 along c, with a harmonic mean of 19.5."]}, "run_times": {"this_property": ["r²SCAN single point with band energies (8 atoms, 196 k-points, bands at 42 k-points): 15 s on 4 vCPUs (AMD EPYC).", "r²SCAN single point with band energies, 8 runs (8 atoms, 196 k-points): from 10 s (bands at 98 k-points) to 44 s (bands at 1,794 k-points) on 16 vCPUs (AMD EPYC), summing to 2.4 min.", "BoltzTraP2, band interpolation and Boltzmann transport, 5 runs (8 atoms, 5 bands): from 4 s (42 irreducible k-points) to 20 s (1,794 irreducible k-points) on 4 vCPUs (Intel Xeon), summing to 41 s.", "Together these used 43 vCPU-minutes."]}}